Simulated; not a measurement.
{"material": "amorphous SiO₂/largely crystalline HfO₂ with an oxide layer of 75% W and 25% Mo", "family": "dipole layers between amorphous silica and largely crystalline hafnia", "design": {"dopant": "W", "codopant": "Mo", "share": 25}, "added_cations_1e14_per_cm2": {"Mo": 1.81, "W": 5.44}, "method": "Learned potentials made this structure. NEP89 quenched the two films, and PET-MAD relaxed them, and then, with every mass set to 25 u, melted the middle of the stack at 5000 K, held it at 3200 K for 4.5 ps, cooled it to 1400 K in 9 ps and then to 100 K, and relaxed it. r²SCAN at 500 eV (PAW, Γ point, dipole correction) then relaxed it for up to 12 steps, towards 0.12 eV/Å. Atoms tagged 0 stayed where the potentials put them, and those tagged 2 moved as one body. The undoped stacks' and crystalline oxides' values were calculated beforehand in the DFT code, with the same PAW files. A threshold shift is the vacuum step of a blank, which is the same stack with a layer of HfO₂, less this stack's.", "check_against_measurements": "This method missed its check: for six elements, differences between mean shifts were 0.32 V off, where 0.25 was allowed and predicting no change gives 0.44. That supports a large change's direction, and not its size. The other quantities are unchecked. No measured shift was compared for Mo. No measured shift was compared for W.", "limits": "There is no silicon channel, gate metal or fixed charge, and the layer was put at the interface by hand. The potentials have no explicit long-range electrostatics. PET-MAD's energies favour large dipoles more than r²SCAN's do, so it probably exaggerates differences between layers. The slab's free faces can set its gap. The melt's height is fixed by an assumed volume for each oxide, which the added thickness mostly repeats.", "note": "This is one small glass. Its step scatters from glass to glass by 0.6 to 1.2 V, depending on the layer, so only the mean of many is a prediction. A state's shares are as the DFT code divides it among the atoms, and another division would give other shares.", "zero_of_the_shifts": "The blank only adds HfO₂ to HfO₂, which should shift nothing, yet its vacuum step lies 0.26 ± 0.05 V from that of the stack with no layer, for an unknown cause. So the zero of these shifts is unsure by about that much, and those from the blank were mostly more negative than the measured ones. This layer's mean shift is negative from the blank and positive from the stack with no layer, so the calculation doesn't show which way it moves a threshold.", "threshold_shift_of_all_cells_V": {"mean": -0.197, "standard_error": 0.074, "cells": 125, "mean_from_the_stack_with_no_layer": 0.069}, "r2SCAN": {"vacuum_step_hafnia_less_silica_eV": -1.301, "slab_gap_eV": 2.664, "highest_filled_state_shares": {"O": 0.95, "Si": 0.0, "Hf": 0.05, "W": 0.0, "Mo": 0.0}, "lowest_empty_state_shares": {"O": 0.38, "Si": 0.01, "Hf": 0.02, "W": 0.33, "Mo": 0.26}, "threshold_shift_V": -0.244, "largest_force_left_eV_per_angstrom": 0.578, "dopants": {"Mo": {"effective_coordination_number": 3.67, "oxygen_bond_angstrom": 1.776, "share_of_its_oxygens_on_Si": 0.0, "share_of_its_oxygens_on_Hf": 0.5}, "W": {"effective_coordination_number": 4.14, "oxygen_bond_angstrom": 1.816, "share_of_its_oxygens_on_Si": 0.26, "share_of_its_oxygens_on_Hf": 0.22}}, "Si_O_Si_bridges": 45, "oxygens_on_one_Si": 6, "O_O_bonds": 0}, "structure_from_the_learned_potentials": {"cell_angstrom": [10.5, 10.5, 31.0], "elements": "O Si Si Si O O O Si O O O O O O O Si O O Si Si O O Si O O Si O O Si O Si O Si O Si O O O Si O O O O O Si Si O O O Si O O O O Si O O Si O O O O O Si O Si O Si Si Si O O O O O Hf O Hf O O Hf Hf Hf Hf Hf O O O Hf O O O O Hf O Hf O O O O O O O O O O O O O Hf O Hf Hf O Hf Hf O O O O Hf Hf O O O Hf O O Hf O Hf Hf Hf O O O Hf O O O O Hf O O O W O O W O Mo O O O O O O O W O W O O O Mo O O O O W O O O W O O", "tags": "11101010011010101100010010001110100001111110111101101010100001010011101011112111111121212122222122121222122212212221111121112221112222112212212111111111111111111111111111111111", "positions_angstrom": [[5.382, 0.546, 18.317], [6.847, 9.56, 10.544], [1.609, 7.628, 12.266], [6.634, 8.382, 7.592], [3.203, 7.756, 20.105], [3.826, 2.789, 8.907], [8.387, 9.984, 10.793], [9.465, 2.589, 8.36], [0.504, 2.255, 7.896], [7.958, 6.699, 13.109], [1.055, 8.109, 10.767], [0.215, 10.23, 7.853], [6.462, 8.444, 11.666], [9.564, 5.928, 6.172], [5.913, 0.326, 10.994], [0.152, 10.073, 6.218], [0.074, 3.108, 11.688], [8.159, 4.486, 10.852], [8.408, 1.641, 5.923], [4.251, 2.934, 7.367], [5.741, 6.997, 7.594], [4.489, 10.206, 13.062], [5.97, 5.375, 7.515], [7.142, 5.053, 6.451], [6.11, 6.004, 11.29], [5.689, 0.572, 6.185], [8.088, 7.968, 7.049], [10.138, 7.206, 8.483], [0.718, 1.589, 11.58], [2.638, 6.421, 11.937], [6.587, 4.698, 10.528], [8.391, 1.663, 7.558], [4.004, 3.745, 10.181], [6.766, 9.087, 9.034], [2.854, 0.858, 6.231], [1.548, 0.157, 5.558], [4.211, 0.313, 5.515], [1.161, 1.028, 10.107], [0.085, 7.013, 10.005], [8.094, 2.785, 12.623], [5.46, 3.556, 10.892], [9.326, 8.886, 13.004], [3.667, 5.315, 9.744], [4.683, 4.481, 7.068], [9.335, 7.342, 12.545], [6.496, 7.038, 12.446], [10.046, 9.306, 17.157], [9.05, 2.296, 9.914], [3.076, 2.492, 6.306], [8.978, 3.17, 11.306], [0.926, 5.603, 10.106], [6.43, 4.784, 8.95], [9.248, 7.053, 10.932], [9.149, 4.119, 7.963], [6.913, 2.902, 13.747], [2.651, 0.53, 7.841], [2.307, 8.821, 13.054], [9.586, 7.378, 6.949], [9.504, 0.503, 5.524], [8.792, 3.213, 5.524], [6.974, 1.133, 5.334], [2.682, 3.729, 11.17], [6.045, 9.573, 6.679], [5.85, 0.492, 12.632], [5.433, 1.809, 7.222], [8.686, 4.574, 6.469], [10.031, 0.742, 12.299], [8.779, 10.234, 12.348], [2.38, 5.327, 10.782], [1.196, 0.878, 8.475], [7.388, 0.11, 13.137], [10.424, 8.464, 6.052], [8.413, 10.382, 21.891], [7.228, 9.428, 16.974], [1.471, 5.147, 21.718], [8.605, 6.474, 20.206], [10.163, 1.2, 23.851], [3.113, 3.909, 21.59], [4.983, 7.841, 22.0], [8.46, 2.6, 22.008], [4.693, 1.476, 20.112], [10.211, 3.949, 21.528], [10.172, 9.214, 21.522], [6.755, 9.203, 21.54], [6.663, 4.979, 25.239], [10.138, 0.054, 20.018], [4.915, 8.931, 25.604], [4.817, 2.571, 21.963], [4.915, 7.563, 24.133], [3.193, 5.166, 19.806], [3.159, 3.728, 23.653], [6.663, 6.447, 23.845], [10.167, 3.728, 23.656], [10.163, 4.977, 25.242], [3.161, 1.199, 23.848], [8.538, 1.339, 20.329], [4.91, 3.682, 25.604], [1.416, 8.928, 25.605], [6.226, 4.359, 14.058], [10.162, 6.447, 23.849], [3.111, 0.086, 19.945], [1.415, 3.681, 25.616], [1.412, 0.87, 25.666], [8.413, 0.874, 25.665], [4.92, 5.071, 21.719], [8.41, 6.126, 25.663], [6.67, 3.726, 23.656], [4.914, 0.872, 25.658], [6.658, 2.329, 20.221], [4.914, 2.313, 24.132], [6.671, 8.976, 23.65], [1.35, 1.206, 20.236], [1.412, 7.562, 24.13], [1.412, 6.124, 25.663], [8.414, 7.564, 24.131], [1.4, 6.582, 20.247], [7.374, 10.154, 19.703], [1.43, 10.33, 21.773], [1.171, 10.29, 14.786], [10.209, 2.572, 20.084], [10.163, 10.224, 25.236], [3.209, 9.249, 21.491], [1.383, 2.574, 22.032], [5.09, 10.367, 21.409], [3.165, 6.448, 23.849], [6.666, 10.228, 25.235], [10.165, 8.977, 23.649], [8.357, 7.778, 21.852], [6.678, 3.881, 21.516], [6.69, 5.348, 19.853], [1.412, 2.315, 24.14], [8.415, 2.317, 24.138], [3.162, 10.224, 25.235], [8.418, 3.682, 25.614], [2.079, 6.623, 18.017], [2.951, 2.562, 20.117], [3.162, 4.976, 25.24], [6.667, 1.198, 23.845], [6.346, 7.998, 19.782], [4.915, 6.124, 25.666], [8.417, 8.931, 25.606], [4.886, 6.539, 20.35], [3.162, 8.976, 23.648], [2.072, 3.68, 17.653], [1.275, 0.872, 18.037], [2.72, 0.114, 13.741], [8.412, 5.059, 21.668], [6.364, 6.236, 16.074], [0.627, 10.497, 16.624], [3.415, 0.956, 15.053], [3.58, 4.32, 18.007], [3.56, 4.811, 13.759], [2.03, 1.346, 12.552], [4.883, 6.056, 18.221], [8.176, 6.541, 18.133], [1.423, 7.816, 21.951], [2.204, 9.115, 16.768], [3.651, 6.956, 15.612], [6.726, 5.607, 17.682], [9.909, 1.313, 16.029], [8.688, 2.581, 16.675], [10.234, 5.328, 19.931], [10.232, 7.81, 20.027], [4.695, 3.094, 18.511], [6.27, 9.522, 18.342], [9.729, 3.918, 16.788], [8.411, 1.747, 18.218], [5.685, 1.979, 13.248], [4.294, 4.541, 16.272], [4.818, 5.458, 14.673], [4.683, 8.556, 17.783], [0.325, 6.888, 13.019], [7.564, 2.452, 15.162], [3.203, 7.72, 17.152], [7.161, 3.937, 17.354], [5.382, 6.924, 13.612]]}, "structure_after_r2SCAN": {"cell_angstrom": [10.5, 10.5, 31.0], "elements": "O Si Si Si O O O Si O O O O O O O Si O O Si Si O O Si O O Si O O Si O Si O Si O Si O O O Si O O O O O Si Si O O O Si O O O O Si O O Si O O O O O Si O Si O Si Si Si O O O O O Hf O Hf O O Hf Hf Hf Hf Hf O O O Hf O O O O Hf O Hf O O O O O O O O O O O O O Hf O Hf Hf O Hf Hf O O O O Hf Hf O O O Hf O O Hf O Hf Hf Hf O O O Hf O O O O Hf O O O W O O W O Mo O O O O O O O W O W O O O Mo O O O O W O O O W O O", "tags": "11101010011010101100010010001110100001111110111101101010100001010011101011112111111121212122222122121222122212212221111121112221112222112212212111111111111111111111111111111111", "positions_angstrom": [[6.085, 0.272, 18.342], [6.945, 9.461, 10.576], [1.816, 7.749, 12.081], [6.634, 8.382, 7.592], [3.871, 7.483, 19.914], [3.826, 2.789, 8.907], [8.481, 9.947, 10.781], [9.465, 2.589, 8.36], [0.504, 2.255, 7.896], [8.25, 6.563, 13.117], [1.173, 8.134, 10.595], [0.215, 10.23, 7.853], [6.705, 8.275, 11.665], [9.564, 5.928, 6.172], [5.983, 0.164, 11.164], [0.152, 10.073, 6.218], [0.219, 3.058, 11.626], [8.27, 4.424, 10.78], [8.408, 1.641, 5.923], [4.251, 2.934, 7.367], [5.741, 6.997, 7.594], [4.818, 10.13, 13.467], [5.97, 5.375, 7.515], [7.142, 5.053, 6.451], [6.238, 5.82, 11.462], [5.689, 0.572, 6.185], [8.088, 7.968, 7.049], [10.138, 7.206, 8.483], [0.858, 1.536, 11.576], [2.89, 6.558, 11.807], [6.682, 4.616, 10.518], [8.391, 1.663, 7.558], [4.118, 3.725, 10.175], [6.766, 9.087, 9.034], [2.854, 0.858, 6.231], [1.548, 0.157, 5.558], [4.211, 0.313, 5.515], [1.232, 0.99, 10.091], [0.217, 6.982, 9.942], [8.304, 2.76, 12.61], [5.578, 3.436, 10.843], [9.517, 8.81, 12.958], [3.861, 5.302, 9.702], [4.683, 4.481, 7.068], [9.586, 7.264, 12.527], [6.764, 6.906, 12.514], [10.61, 9.133, 17.381], [9.113, 2.234, 9.906], [3.076, 2.492, 6.306], [9.12, 3.14, 11.267], [1.127, 5.617, 10.034], [6.43, 4.784, 8.95], [9.43, 6.959, 10.929], [9.149, 4.119, 7.963], [7.259, 2.805, 13.847], [2.651, 0.53, 7.841], [2.437, 9.081, 12.676], [9.586, 7.378, 6.949], [9.504, 0.503, 5.524], [8.792, 3.213, 5.524], [6.974, 1.133, 5.334], [2.838, 3.812, 11.209], [6.045, 9.573, 6.679], [6.101, 0.417, 12.787], [5.433, 1.809, 7.222], [8.686, 4.574, 6.469], [10.186, 0.688, 12.308], [8.964, 10.153, 12.319], [2.582, 5.392, 10.737], [1.196, 0.878, 8.475], [7.63, 0.011, 13.198], [10.424, 8.464, 6.052], [9.062, 10.066, 21.919], [7.89, 9.2, 16.938], [2.097, 4.806, 21.751], [9.226, 6.168, 20.228], [10.817, 0.857, 23.868], [3.769, 3.586, 21.632], [5.571, 7.516, 21.994], [9.099, 2.276, 22.021], [5.344, 1.16, 20.112], [10.839, 3.632, 21.554], [10.824, 8.897, 21.547], [7.421, 8.887, 21.555], [7.317, 4.636, 25.256], [10.803, -0.25, 20.078], [5.568, 8.588, 25.621], [5.48, 2.237, 21.977], [5.569, 7.22, 24.15], [3.848, 4.862, 19.919], [3.813, 3.385, 23.67], [7.317, 6.103, 23.862], [10.82, 3.385, 23.674], [10.817, 4.634, 25.259], [3.815, 0.856, 23.865], [9.187, 1.026, 20.337], [5.564, 3.338, 25.621], [2.07, 8.584, 25.622], [6.591, 4.247, 14.224], [10.816, 6.104, 23.866], [3.748, -0.224, 19.962], [2.069, 3.337, 25.633], [2.066, 0.527, 25.683], [9.067, 0.531, 25.682], [5.581, 4.747, 21.779], [9.063, 5.782, 25.68], [7.324, 3.383, 23.673], [5.568, 0.529, 25.675], [7.301, 2.014, 20.225], [5.568, 1.97, 24.15], [7.324, 8.633, 23.667], [2.006, 0.911, 20.317], [2.066, 7.219, 24.148], [2.066, 5.781, 25.68], [9.068, 7.221, 24.148], [2.023, 6.214, 20.259], [8.078, 9.814, 19.717], [2.094, 9.99, 21.818], [1.965, 9.864, 15.059], [10.848, 2.264, 20.112], [10.817, 9.881, 25.254], [3.854, 8.908, 21.47], [2.027, 2.244, 22.054], [5.751, 10.032, 21.381], [3.819, 6.105, 23.866], [7.319, 9.884, 25.252], [10.819, 8.633, 23.666], [9.006, 7.454, 21.886], [7.32, 3.547, 21.541], [7.306, 5.015, 19.88], [2.066, 1.972, 24.157], [9.069, 1.974, 24.155], [3.816, 9.88, 25.252], [9.072, 3.339, 25.632], [2.683, 6.127, 18.101], [3.619, 2.252, 20.158], [3.816, 4.633, 25.257], [7.321, 0.855, 23.863], [7.055, 7.65, 19.822], [5.569, 5.781, 25.683], [9.07, 8.587, 25.624], [5.558, 6.2, 20.391], [3.816, 8.632, 23.665], [2.586, 3.334, 17.828], [1.88, 0.705, 18.126], [3.022, 0.202, 13.759], [9.04, 4.744, 21.685], [6.901, 6.003, 16.154], [1.202, 10.277, 16.785], [3.421, 1.454, 14.855], [4.078, 4.045, 18.072], [3.969, 4.832, 13.768], [2.185, 1.282, 12.502], [5.475, 5.763, 18.287], [8.791, 6.211, 18.147], [2.159, 7.476, 21.924], [2.745, 8.822, 17.251], [4.16, 6.837, 15.87], [7.311, 5.316, 17.713], [10.495, 1.016, 16.022], [9.239, 2.309, 16.657], [10.858, 5.009, 19.957], [10.871, 7.484, 20.071], [5.263, 2.847, 18.482], [6.966, 9.237, 18.332], [10.318, 3.605, 16.784], [9.029, 1.485, 18.213], [5.989, 1.917, 13.375], [4.639, 4.364, 16.306], [5.192, 5.382, 14.784], [5.42, 8.279, 17.83], [0.627, 6.927, 12.918], [8.087, 2.253, 15.137], [3.801, 7.452, 17.507], [7.735, 3.646, 17.328], [5.773, 6.888, 13.794]]}, "run_times": ["melt and quench of 2 cells with the learned potential PET-MAD, 64 runs (176 atoms): 2,081 to 5,469 s each on 4 vCPUs (AMD EPYC, Intel Xeon).", "r²SCAN relaxation, 127 runs (176 atoms): 154 to 815 s each on 16 vCPUs (AMD EPYC, Intel Xeon).", "HSE06 single point, 4 runs (176 atoms): 682 to 804 s each on 16 vCPUs (AMD EPYC, Intel Xeon)."]}